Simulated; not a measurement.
{"material": "amorphous Al₀.₈Si₀.₂O₁.₃₇N₀.₁₅ on GaAs", "family": "amorphous insulators on silicon, germanium and other cubic channels", "design": {"channel": "GaAs", "host": "Al", "guest": "Si", "share": 0.2, "nitrogen": 0.1}, "what": "one cell of amorphous Al₀.₈Si₀.₂O₁.₃₇N₀.₁₅", "formula": "Al40N8O68Si10", "method": "Quenched from the melt with the learned potential PET-MAD, which also gave the vibrations, and relaxed with its cell in r²SCAN (our DFT code). The gap with vibrations is from one snapshot, so its difference from the gap at rest is noisy. A gap is at Γ. It passes over one filled level for every 20 anions, and up to as many empty ones that are spread over fewer than ten atoms. Our DFT code is version 0.2.0, and VASP is version 6.6.1, in our patched build r10. PET-MAD gives forces in two ways, as the gradient of its energy and by a quicker direct prediction, which needn't agree with it. This cell was quenched with the gradient, and the glasses in the method's own check against measurements with the direct forces. The optical permittivity is from r²SCAN in VASP.", "check_against_measurements": {"summary": "This method failed its check, against internal photoemission from one group on 12 channels and photoemission from seven groups on silicon. Between channels, a change in the insulator's conduction edge over the channel's valence edge was 0.68 eV off (root mean square), where 0.5 was allowed and predicting no change gives 0.70. A change of insulator was 0.69 eV off for electrons, against 0.64, and 0.87 for holes, against 0.92. Without silica, both were about twice as far off as predicting no change. Against internal photoemission, the conduction edges of insulators other than silica lay 0.5 eV too low on silicon, on average, and 0.5 eV too high on germanium. Barriers for holes were 0.7 eV too high on average, and Al₂O₃'s and HfO₂'s on silicon 0.9 to 2.3 eV too high. Nine of the alloy channels weren't compared, SiGe among them. The channel's gap, which the barrier for electrons subtracts, is unchecked, as are the density, the permittivity and the bonds.", "properties": {}}, "caveats": ["By our own rule, a cell is partly crystallised if its cations' strongest Bragg peak is over half a perfect crystal's. Glassy ones have 0.15 to 0.4 of it, and some lie between.", "The hybrid's gaps of these glasses can miss those of real films by about 2 eV either way. Silica's is 9.9 eV against a measured 8.9 (Afanas'ev and Stesmans, 2000)."], "quench_ps": 13.8, "partly_crystallised": false, "density_g_cm3": 2.7, "optical_permittivity_zz": 2.628, "gap_ev": {"r2scan": 4.027, "hse06": 5.054, "dielectric_dependent_pbe0": 7.036, "dielectric_dependent_pbe0_with_vibrations": 6.963}, "cations": {"Al": {"anions_around": 4.425, "median_bond_angstrom": 1.834}, "Si": {"anions_around": 4.0, "median_bond_angstrom": 1.642}}, "largest_force_left_ev_angstrom": 0.047, "structure_from_learned_potential": {"lattice_angstrom": [[11.654, 0.0, 0.0], [0.0, 11.654, 0.0], [0.0, 0.0, 11.654]], "sites_fractional": [["Al", 0.4162, 0.3225, 0.4293], ["Al", 0.9253, 0.2486, 0.8714], ["O", 0.586, 0.0624, 0.8959], ["O", 0.1957, 0.0297, 0.9786], ["Al", 0.9156, 0.6823, 0.7532], ["Al", 0.203, 0.4901, 0.4936], ["O", 0.7534, 0.7377, 0.279], ["Al", 0.4327, 0.8057, 0.0995], ["Si", 0.5802, 0.522, 0.4127], ["O", 0.161, 0.6011, 0.5922], ["O", 0.2252, 0.1047, 0.7677], ["N", 0.7631, 0.6391, 0.701], ["Al", 0.0452, 0.8858, 0.6796], ["O", 0.973, 0.4801, 0.2112], ["Al", 0.5068, 0.1524, 0.5998], ["O", 0.0258, 0.1426, 0.4506], ["Al", 0.1363, 0.265, 0.4612], ["O", 0.0982, 0.8395, 0.535], ["Al", 0.1724, 0.8568, 0.9642], ["O", 0.2798, 0.9019, 0.6508], ["O", 0.8952, 0.4953, 0.5738], ["O", 0.1624, 0.614, 0.1749], ["Al", 0.1299, 0.7044, 0.4563], ["O", 0.8314, 0.8705, 0.0838], ["N", 0.8534, 0.0208, 0.5048], ["O", 0.2543, 0.6122, 0.4077], ["O", 0.4488, 0.0356, 0.3319], ["Si", 0.268, 0.2788, 0.2227], ["Al", 0.3079, 0.0503, 0.6454], ["O", 0.3683, 0.1952, 0.6445], ["O", 0.8286, 0.4018, 0.3795], ["Al", 0.995, 0.3628, 0.6224], ["O", 0.5304, 0.6504, 0.3818], ["O", 0.8919, 0.2312, 0.6108], ["O", 0.4066, 0.0508, 0.0486], ["Al", 0.146, 0.6341, 0.7482], ["Al", 0.6447, 0.7457, 0.7079], ["O", 0.0979, 0.8681, 0.104], ["O", 0.2511, 0.0175, 0.2115], ["Al", 0.3083, 0.1, 0.3401], ["O", 0.8829, 0.8557, 0.6978], ["N", 0.3176, 0.5174, 0.009], ["Al", 0.8919, 0.4174, 0.0997], ["Al", 0.7536, 0.1681, 0.1727], ["Al", 0.7273, 0.1221, 0.9044], ["O", 0.7079, 0.3996, 0.6453], ["O", 0.7804, 0.2376, 0.8241], ["Al", 0.2346, 0.8579, 0.2077], ["O", 0.965, 0.3597, 0.7734], ["Al", 0.8874, 0.7607, 0.3601], ["O", 0.6681, 0.8099, 0.8465], ["Al", 0.5361, 0.1624, 0.2989], ["O", 0.5124, 0.2076, 0.4646], ["O", 0.3833, 0.5625, 0.2203], ["N", 0.9989, 0.6419, 0.3681], ["O", 0.9378, 0.333, 0.9897], ["Si", 0.9517, 0.1064, 0.5672], ["O", 0.6866, 0.5726, 0.4936], ["Al", 0.378, 0.6632, 0.3287], ["O", 0.9522, 0.7001, 0.1484], ["Al", 0.814, 0.8713, 0.8368], ["O", 0.6306, 0.4616, 0.299], ["O", 0.0503, 0.7433, 0.7156], ["O", 0.6738, 0.237, 0.3121], ["Al", 0.5519, 0.0275, 0.0476], ["Al", 0.7101, 0.8104, 0.1507], ["O", 0.0311, 0.0375, 0.6574], ["Al", 0.9182, 0.0406, 0.3632], ["Al", 0.9853, 0.4584, 0.8944], ["O", 0.2658, 0.0499, 0.484], ["O", 0.8878, 0.534, 0.9974], ["O", 0.0102, 0.5688, 0.7965], ["O", 0.7723, 0.0111, 0.8124], ["O", 0.8007, 0.7747, 0.4834], ["O", 0.8651, 0.1082, 0.2484], ["O", 0.9436, 0.8925, 0.3047], ["N", 0.3961, 0.2482, 0.2869], ["O", 0.6403, 0.1516, 0.6694], ["O", 0.4587, 0.7132, 0.9679], ["O", 0.6043, 0.8708, 0.3996], ["O", 0.7869, 0.1373, 0.0319], ["O", 0.7076, 0.6861, 0.0515], ["Si", 0.2742, 0.524, 0.1467], ["Al", 0.4243, 0.853, 0.6223], ["O", 0.6047, 0.1107, 0.1644], ["Si", 0.2791, 0.0771, 0.0828], ["Al", 0.6026, 0.7572, 0.9687], ["Al", 0.3291, 0.646, 0.9181], ["O", 0.224, 0.4065, 0.2044], ["O", 0.13, 0.2692, 0.6278], ["O", 0.291, 0.3321, 0.8355], ["Si", 0.7614, 0.5241, 0.6122], ["Si", 0.0308, 0.605, 0.2221], ["O", 0.6663, 0.8913, 0.6469], ["O", 0.211, 0.7334, 0.882], ["O", 0.474, 0.0047, 0.6562], ["O", 0.2704, 0.5507, 0.8005], ["O", 0.7781, 0.3416, 0.1648], ["O", 0.0943, 0.9231, 0.8367], ["O", 0.4981, 0.7421, 0.6839], ["O", 0.19, 0.211, 0.3229], ["O", 0.2938, 0.8415, 0.0587], ["Al", 0.6658, 0.7386, 0.4074], ["Al", 0.2319, 0.8975, 0.4866], ["O", 0.4865, 0.4463, 0.4726], ["N", 0.5785, 0.8713, 0.0816], ["Si", 0.2488, 0.4459, 0.9009], ["N", 0.0653, 0.4059, 0.4727], ["Al", 0.9603, 0.862, 0.1557], ["O", 0.0205, 0.1387, 0.8757], ["Al", 0.466, 0.8888, 0.3558], ["Al", 0.2482, 0.2534, 0.7207], ["Al", 0.7991, 0.8969, 0.5737], ["Al", 0.7519, 0.2609, 0.6775], ["N", 0.3894, 0.8002, 0.2496], ["O", 0.8892, 0.7529, 0.8935], ["O", 0.1217, 0.4358, 0.9444], ["O", 0.1844, 0.8274, 0.3507], ["O", 0.3817, 0.8406, 0.4766], ["Al", 0.8572, 0.6782, 0.0213], ["O", 0.2793, 0.3567, 0.4815], ["Si", 0.7296, 0.3631, 0.2958], ["O", 0.2507, 0.2112, 0.1016], ["Al", 0.6251, 0.0091, 0.7431], ["Al", 0.9443, 0.486, 0.4211], ["Si", 0.1252, 0.0582, 0.8555]]}, "structure_after_r2scan": {"lattice_angstrom": [[11.674, -0.0, -0.179], [-0.0, 11.805, 0.035], [-0.179, 0.035, 11.429]], "sites_fractional": [["Al", 0.4156, 0.3261, 0.4288], ["Al", 0.9294, 0.2482, 0.8728], ["O", 0.5864, 0.0617, 0.8931], ["O", 0.1915, 0.027, 0.9757], ["Al", 0.9132, 0.6807, 0.7546], ["Al", 0.202, 0.4905, 0.4941], ["O", 0.7567, 0.7433, 0.2749], ["Al", 0.4336, 0.8081, 0.0986], ["Si", 0.581, 0.5252, 0.407], ["O", 0.1568, 0.5995, 0.5922], ["O", 0.2257, 0.1028, 0.7682], ["N", 0.7631, 0.6357, 0.7023], ["Al", 0.0399, 0.8818, 0.6785], ["O", 0.9678, 0.4832, 0.2162], ["Al", 0.5074, 0.1521, 0.6033], ["O", 0.0272, 0.1412, 0.4519], ["Al", 0.135, 0.2657, 0.4601], ["O", 0.1014, 0.8404, 0.5356], ["Al", 0.1713, 0.8534, 0.9611], ["O", 0.2855, 0.9017, 0.6558], ["O", 0.8981, 0.4952, 0.5744], ["O", 0.1576, 0.6097, 0.1728], ["Al", 0.132, 0.7042, 0.4599], ["O", 0.8317, 0.8804, 0.0725], ["N", 0.8573, 0.0177, 0.5056], ["O", 0.256, 0.6153, 0.4127], ["O", 0.4481, 0.0379, 0.3398], ["Si", 0.2646, 0.2776, 0.2197], ["Al", 0.3107, 0.0487, 0.6489], ["O", 0.3706, 0.1922, 0.6499], ["O", 0.8246, 0.4049, 0.3804], ["Al", 0.9962, 0.3618, 0.6208], ["O", 0.5328, 0.654, 0.3809], ["O", 0.8934, 0.2293, 0.6092], ["O", 0.4048, 0.0543, 0.0443], ["Al", 0.1412, 0.6331, 0.7493], ["Al", 0.6484, 0.7452, 0.7072], ["O", 0.0991, 0.863, 0.1025], ["O", 0.2523, 0.018, 0.2099], ["Al", 0.3072, 0.1007, 0.3421], ["O", 0.8808, 0.8583, 0.7042], ["N", 0.319, 0.5178, 0.012], ["Al", 0.8905, 0.4122, 0.1015], ["Al", 0.7452, 0.171, 0.1784], ["Al", 0.7275, 0.1227, 0.9035], ["O", 0.7128, 0.3977, 0.6434], ["O", 0.7848, 0.2356, 0.8238], ["Al", 0.2368, 0.8599, 0.2061], ["O", 0.9679, 0.3587, 0.774], ["Al", 0.8904, 0.7644, 0.3611], ["O", 0.6727, 0.8111, 0.847], ["Al", 0.5324, 0.164, 0.3027], ["O", 0.512, 0.2128, 0.4684], ["O", 0.3787, 0.5627, 0.2287], ["N", 0.0, 0.645, 0.3681], ["O", 0.9443, 0.3296, 0.9949], ["Si", 0.9536, 0.1055, 0.5689], ["O", 0.6908, 0.5711, 0.4894], ["Al", 0.3771, 0.6678, 0.3323], ["O", 0.9488, 0.7, 0.1437], ["Al", 0.8186, 0.8721, 0.8501], ["O", 0.6287, 0.4682, 0.2897], ["O", 0.0434, 0.7389, 0.7086], ["O", 0.6672, 0.2448, 0.3117], ["Al", 0.5502, 0.0293, 0.0459], ["Al", 0.7146, 0.8171, 0.1436], ["O", 0.0341, 0.0357, 0.6631], ["Al", 0.9197, 0.039, 0.3627], ["Al", 0.9877, 0.4554, 0.8963], ["O", 0.2658, 0.0482, 0.486], ["O", 0.8837, 0.5257, 0.9955], ["O", 0.0092, 0.569, 0.8019], ["O", 0.7741, 0.0094, 0.818], ["O", 0.8042, 0.7752, 0.4843], ["O", 0.8595, 0.1149, 0.2549], ["O", 0.9439, 0.8938, 0.2999], ["N", 0.3931, 0.2476, 0.2858], ["O", 0.6447, 0.1485, 0.6687], ["O", 0.4565, 0.7135, 0.9669], ["O", 0.6083, 0.8717, 0.3966], ["O", 0.7778, 0.1421, 0.0372], ["O", 0.7083, 0.6902, 0.0488], ["Si", 0.2717, 0.523, 0.1493], ["Al", 0.4281, 0.8538, 0.6277], ["O", 0.6, 0.1079, 0.1704], ["Si", 0.2775, 0.0777, 0.0788], ["Al", 0.5988, 0.7592, 0.9646], ["Al", 0.3272, 0.6441, 0.918], ["O", 0.222, 0.4045, 0.2023], ["O", 0.1313, 0.2689, 0.6283], ["O", 0.2941, 0.3325, 0.8382], ["Si", 0.7646, 0.5221, 0.6117], ["Si", 0.0283, 0.6067, 0.2222], ["O", 0.6652, 0.89, 0.6435], ["O", 0.2069, 0.7292, 0.8801], ["O", 0.4774, 0.0049, 0.6583], ["O", 0.2676, 0.5488, 0.7998], ["O", 0.7735, 0.3433, 0.1624], ["O", 0.0922, 0.9185, 0.8337], ["O", 0.5005, 0.7417, 0.6901], ["O", 0.1884, 0.2109, 0.322], ["O", 0.295, 0.8436, 0.0546], ["Al", 0.6686, 0.7409, 0.4027], ["Al", 0.2346, 0.8972, 0.4882], ["O", 0.4894, 0.4486, 0.4663], ["N", 0.5778, 0.8732, 0.0776], ["Si", 0.2505, 0.4449, 0.902], ["N", 0.0647, 0.4054, 0.47], ["Al", 0.961, 0.8602, 0.1487], ["O", 0.0184, 0.135, 0.8744], ["Al", 0.468, 0.892, 0.3581], ["Al", 0.2512, 0.2502, 0.7236], ["Al", 0.7978, 0.8972, 0.5741], ["Al", 0.7544, 0.2589, 0.6742], ["N", 0.3907, 0.8025, 0.25], ["O", 0.8925, 0.7481, 0.8966], ["O", 0.1251, 0.4322, 0.9466], ["O", 0.1872, 0.8275, 0.3501], ["O", 0.3852, 0.8428, 0.4789], ["Al", 0.8535, 0.6669, 0.0174], ["O", 0.2802, 0.3598, 0.4822], ["Si", 0.7247, 0.3681, 0.2928], ["O", 0.2461, 0.2098, 0.097], ["Al", 0.6282, 0.0053, 0.7429], ["Al", 0.9436, 0.4873, 0.4175], ["Si", 0.1202, 0.0544, 0.8469]]}, "run_times": ["r²SCAN and HSE06 on the channel's crystal in our DFT code (8 atoms): 46 s on 16 vCPUs (Intel Xeon).", "melt and quench of the insulator on the channel with PET-MAD, 10 runs (251 atoms): 688 to 3,510 s each on 16 vCPUs (AMD EPYC, Intel Xeon).", "r²SCAN relaxation of the stack in our DFT code, 10 runs (251 atoms): 150 to 389 s each on 16 vCPUs (AMD EPYC, Intel Xeon).", "melt, quench and vibrations of the glass with PET-MAD, on its energy's gradient, 6 runs (126 atoms): 3,563 to 4,155 s each on 4 vCPUs (AMD EPYC).", "r²SCAN relaxation of the glass in our DFT code, 6 runs (126 atoms): 113 to 587 s each on 16 vCPUs (AMD EPYC, Intel Xeon).", "levels of the glass in our DFT code, once with HSE06 and twice with dielectric-dependent PBE0, 6 runs (126 atoms): 143 to 424 s each on 16 vCPUs (AMD EPYC, Intel Xeon)."]}